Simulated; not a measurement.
{"formula": "KC3O3", "space_group": "Fddd", "property": "Seebeck coefficient against doping and temperature", "of": {"carriers": "holes"}, "method": {"name": "Boltzmann equation at a constant relaxation time, on HSE06's bands with spin–orbit coupling", "program": "The DFT code and BoltzTraP2 26.3.1", "known_error": "In our only tests with gaps over 1 eV in r²SCAN, on three oxides and TiCoSb, whose gaps reach 2.2 eV, it fell short of all 14 measured coefficients, typically by a third. Our tests had bands that were fitted to HSE06's levels at fewer k-points."}, "notes": ["Each mass is that of one parabolic band with as many holes and the same conductivity or Seebeck coefficient.", "The values without an axis are for grains of all orientations side by side.", "While one sign of carrier conducts, the coefficient depends on how the relaxation time changes with energy, and not on its length. The second set of values has scattering in proportion to the density of states, which in doped crystals missed measurements by more, nearly always falling short, and sometimes had the wrong sign.", "The highest power factor is sought among the dopings of 10¹⁷ to 10²¹ per cm³ that give the coefficient the carriers' own sign, and leave the Fermi level within 0.5 eV of the gap.", "Doping only moves the Fermi level in the static crystal's bands, which is crude at 10²¹ per cm³. Phonon drag and polarons are left out, and whether the crystal can be so doped or so heated isn't calculated.", "The remaining notes are on the crystal's structure and ground state.", "The gap in r²SCAN is typically 20 to 30% too narrow, by our tests."], "structure": {"origin_choice": 2, "cell": {"a": 8.412, "b": 12.119, "c": 15.658}, "sites": [["K", "16f", 0.125, 0.2728, 0.125], ["C", "16g", 0.125, 0.125, 0.5305], ["C", "32h", 0.0267, 0.3699, 0.922], ["O", "16g", 0.125, 0.125, 0.4513], ["O", "32h", 0.0953, 0.3613, 0.2891]], "relaxed_in": "r²SCAN", "starting_structure": "a measured one from the Crystallography Open Database"}, "values": {"net_doping_per_cm3": [1e+18, 1e+19, 1e+20, 1e+21], "seebeck_coefficient_microvolt_per_K": {"300 K": [681, 483, 287, 103], "600 K": [733, 535, 336, 134], "900 K": [752, 554, 355, 151]}, "seebeck_coefficient_with_scattering_by_density_of_states_microvolt_per_K": {"300 K": [623, 425, 232, 78], "600 K": [712, 514, 317, 128], "900 K": [744, 547, 348, 150]}, "seebeck_coefficient_by_axis_microvolt_per_K": {"a": {"300 K": [688, 490, 294, 110], "600 K": [739, 540, 342, 139], "900 K": [756, 558, 359, 154]}, "b": {"300 K": [684, 486, 291, 109], "600 K": [735, 537, 338, 135], "900 K": [751, 553, 354, 148]}, "c": {"300 K": [674, 476, 280, 92], "600 K": [726, 528, 329, 127], "900 K": [749, 552, 353, 150]}}, "conductivity_over_relaxation_time_1e18_per_ohm_m_s": {"300 K": [0.007, 0.069, 0.67, 5.3], "600 K": [0.0045, 0.045, 0.44, 3.7], "900 K": [0.0033, 0.033, 0.32, 2.8]}, "conductivity_over_relaxation_time_by_axis_1e18_per_ohm_m_s": {"a": {"300 K": [0.0071, 0.071, 0.69, 5.6], "600 K": [0.0048, 0.048, 0.47, 4.1], "900 K": [0.0036, 0.036, 0.35, 3.1]}, "b": {"300 K": [0.0057, 0.057, 0.55, 4.4], "600 K": [0.0038, 0.038, 0.37, 3.1], "900 K": [0.0028, 0.027, 0.27, 2.3]}, "c": {"300 K": [0.0081, 0.081, 0.78, 5.8], "600 K": [0.0049, 0.049, 0.48, 3.9], "900 K": [0.0035, 0.035, 0.34, 2.9]}}, "undoped_seebeck_coefficient_microvolt_per_K": {"900 K": null}, "undoped_seebeck_coefficient_with_scattering_by_density_of_states_microvolt_per_K": {"900 K": 184}, "undoped_seebeck_coefficient_by_axis_microvolt_per_K": {"a": {"900 K": null}, "b": {"900 K": null}, "c": {"900 K": null}}, "undoped_conductivity_over_relaxation_time_1e18_per_ohm_m_s": {"900 K": 0.00011}, "undoped_conductivity_over_relaxation_time_by_axis_1e18_per_ohm_m_s": {"a": {"900 K": 0.0001}, "b": {"900 K": 9.2e-05}, "c": {"900 K": 0.00013}}, "undoped_carriers_of_each_sign_per_cm3": {"900 K": 1.7e+16}, "fermi_level_below_the_valence_band_top_eV": {"300 K": [-0.15, -0.09, -0.02, 0.05], "600 K": [-0.35, -0.23, -0.11, 0.03], "900 K": [-0.57, -0.39, -0.21, -0.01]}, "conductivity_mass_in_electron_masses": {"300 K": [4.0, 4.1, 4.2, 5.4], "600 K": [6.3, 6.3, 6.4, 7.7], "900 K": [8.6, 8.6, 8.8, 10]}, "seebeck_mass_in_electron_masses": {"300 K": [4.3, 4.3, 4.3, 3.7], "600 K": [3.2, 3.2, 3.1, 2.6], "900 K": [2.5, 2.5, 2.4, 2.1]}, "highest_power_factor_over_relaxation_time_1e10_W_per_m_K2_s": {"300 K": 7.5, "600 K": 7.8, "900 K": 6.9}, "doping_at_that_power_factor_per_cm3": {"300 K": 4e+20, "600 K": 5e+20, "900 K": 6e+20}, "seebeck_coefficient_at_that_power_factor_microvolt_per_K": {"300 K": 175, "600 K": 196, "900 K": 200}, "gap_of_these_bands_eV": 1.79}, "ground_state": {"method": "r²SCAN", "program": "dft", "energy_above_hull_meV_per_atom": 264, "magnetic_order": "none"}, "notes_on_the_results": {"notes": ["HSE06's levels were calculated at every k-point. A rough fit to them, from r²SCAN's bands, served only to choose the first of those k-points.", "The bands have a gap of 1.79 eV, against a gap of 1.36 eV in r²SCAN with spin–orbit coupling.", "Within 0.3 eV of their top, the valence bands have maxima at a point near k = (0.5, 0, 0) (2 valleys) and at the zone-boundary point k = (0, 0, 1) (one valley, 0.19 eV lower). Here k is in the reciprocal axes of the conventional cell. Valleys with a barrier of under 15 meV between them count as one. Where two bands cross, the interpolation can make the crossing look like a valley.", "The sums count the calculated bands' states within 1.2 eV of the band edges, with BoltzTraP2's limit on the Fermi function's argument (fd._FD_XMAX) set to 60. For the second set, our script finds the mean squared velocity at each energy in bins of 0.005 meV, on up to eight randomly shifted k-meshes.", "BoltzTraP2 interpolated the bands from 27 k-points that symmetry leaves distinct, and misses further points near the edges by about 4 meV. As a check, the sums were repeated with those further points in the interpolation, with other random shifts. That changes the given tables of Seebeck coefficients and conductivities by 6% or less, with a coefficient's size taken as at least 86 μV/K and at most 500. Any that it changes by over 10%, or doesn't give, is null, as is an axis's coefficient wherever its conductivity is. So is any mass or power factor that rests on one, or itself changes by over 10%, or whose best doping isn't settled.", "The undoped values hang on the gap, and the coefficient above all on the assumption that electrons and holes have the same relaxation time. At 900 K they hold only for a perfect crystal, since a real one's defects can outnumber so few carriers. At 300 and 600 K so few carriers cross the gap that they aren't given."]}, "run_times": {"this_property": ["r²SCAN+SOC single point with band energies, 4 runs (28 atoms, 3×3×3 k-mesh): from 13 s (bands at 7 k-points) to 30 s (bands at 40 k-points) on 16 vCPUs (AMD EPYC), summing to 86 s.", "Gaussian-process model of a hybrid's correction to the bands, 4 runs: 1 s each on 4 vCPUs (Intel Xeon), summing to 4 s.", "HSE06+SOC single point with band energies, 4 runs (28 atoms, 16 k-points, light settings): from 75 s (bands at 9 k-points) to 82 s (bands at 5 k-points) on 32 vCPUs (AMD EPYC), summing to 5.2 min.", "HSE06+SOC single point with band energies, 2 runs (28 atoms, 16 k-points, bands at 36 k-points, light settings): 4.7 to 11 min each on 32 vCPUs (Intel Xeon).", "BoltzTraP2, band interpolation and Boltzmann transport, 2 runs (28 atoms, 8 bands): 9 s (27 irreducible k-points) and 10 s (67 irreducible k-points) on 4 vCPUs (Intel Xeon).", "BoltzTraP2, band interpolation and search for valleys (28 atoms, 8 bands, 27 irreducible k-points): 2 s on 4 vCPUs (Intel Xeon).", "Together these used 12 vCPU-hours."]}}